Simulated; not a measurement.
{"formula": "KLaO2", "space_group": "P6_3/mmc", "property": "relaxed structure and formation energy", "method": {"name": "r²SCAN", "program": "dft", "known_error": "On oxides and halides in our tests, it missed measured formation enthalpies by 0.07 eV per atom and volumes by 1% on average. Its competing phases and elements may have used any of our builds. Put on one zero, their energies agreed within 0.13 meV per atom in nine of ten, but about one magnetic run in fifty ended in another state."}, "notes": ["A learned potential took the relaxation's first steps, and DFT finished it. No distortion of lower symmetry was looked for, except any that an order of spins or orbitals brings, so the crystal may be unstable against one.", "The hull is built from a list of measured and predicted phases of these elements, in the same method. Most of those were relaxed by a learned potential and then loosely by DFT, which in a few left the potential's cell as it was.", "The formation energy is relative to bcc K, double hcp La and O₂ molecules.", "The gap in r²SCAN is typically 20 to 30% too narrow, by our tests."], "structure": {"cell": {"a": 3.706, "c": 12.554}, "sites": [["K", "2c", "1/3", "2/3", 0.25], ["La", "2a", 0, 0, 0], ["O", "4f", "1/3", "2/3", 0.5962]], "relaxed_in": "r²SCAN", "before_relaxation": {"source": "a calculated one from the Alexandria database", "space_group": "P6_3/mmc", "cell": {"a": 3.721, "c": 12.697}, "sites": [["K", "2c", "1/3", "2/3", 0.25], ["La", "2a", 0, 0, 0], ["O", "4f", "1/3", "2/3", 0.5949]]}}, "values": {"formation_energy_eV_per_atom": -2.856, "energy_above_hull_meV_per_atom": 9, "cohesive_energy_eV_per_atom": 5.47, "band_gap_eV": 4.25, "gap_is_direct": false, "least_direct_gap_eV": 4.29, "density_g_per_cm3": 4.67, "volume_Å3_per_atom": 18.67, "magnetic_order": "none", "dimensions_of_bonding": 3, "is_polar": false, "nearest_neighbours_Å": {"La–O": 2.46, "K–O": 2.88}, "neighbours": {"K": "6 O at 2.88 Å [KO₆ trigonal prism]", "La": "6 O at 2.46 Å [LaO₆ octahedron, angles 82 to 98°]", "O": "3 La at 2.46 Å and 3 K at 2.88 Å"}, "shortest_distances_of_other_pairs_Å": {"K–K": 3.71, "La–La": 3.71, "K–La": 3.8}, "lowest_mixture_of_other_formulas": [{"formula": "K3LaO3", "space_group": "Imma", "share_of_atoms": 0.583, "formation_energy_eV_per_atom": -2.089, "structure_is_from": "Alexandria"}, {"formula": "La2O3", "space_group": "P-3m1", "share_of_atoms": 0.417, "formation_energy_eV_per_atom": -3.683, "structure_is_from": "the Materials Project"}], "energy_above_that_mixture_meV_per_atom": -103}, "measured": ["Measured on KLaO2 (α-NaFeO2 type, R-3m): density 4.68 g/cm³ (powder, directly measured, not X-ray density).", "Measured on KLaO2 (α-NaFeO2 type, R-3m): density 4.72 g/cm³ (X-ray density).", "Measured on KLaO2 (R-3m): volume 18.49 Å³/atom (diffraction)."], "notes_on_the_results": {"notes": ["Through its 6 O, La shares edges with 6 La. That count leaves out K.", "The crystal lies 9 meV per atom above another structure of this formula, a measured one (COD 1534369) in space group R-3m. That structure has a formation energy of −2.865 eV per atom and 18.6 Å³ per atom, and is listed with 4 atoms in its primitive cell. On its own mesh of k-points, that structure's gap is 4.2 eV in r²SCAN.", "The relaxed crystal is itself among the listed phases, one built by analogy with a form of KNdO₂.", "No moments survive from a start with parallel spins.", "The band gap is indirect, from K to M. The least direct gap lies at M."]}, "run_times": {"relaxation_and_ground_state": ["The learned potential PET-MAD, first guess at the structure, which DFT may not use (8 atoms): 10 s on 4 vCPUs (AMD EPYC).", "r²SCAN single point, 2 runs (8 atoms): 9 s (72 k-points, spin-polarised) and 16 s (300 k-points) on 4 vCPUs (Intel Xeon).", "r²SCAN relaxation (8 atoms, 72 k-points, 4 steps): 9 s on 4 vCPUs (Intel Xeon).", "r²SCAN single point with band energies, 3 runs (8 atoms, 72 k-points): from 8 s (bands at 10 k-points) to 16 s (bands at 64 k-points) on 4 vCPUs (Intel Xeon), summing to 33 s.", "Together these used 5.1 vCPU-minutes."]}}